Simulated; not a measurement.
{"formula": "ZrSnSe4", "space_group": "Imm2", "property": "spin–orbit splittings at the band edges", "method": {"name": "r²SCAN with spin–orbit coupling", "program": "dft", "known_error": "In our tests on 11 semiconductors with no atom heavier than tellurium, r²SCAN's split-off energies were typically 5% under the measured ones (in Carrier and Wei, arXiv:cond-mat/0403409), while its gaps are usually too narrow, and its spin splittings have had only one test against measurement (Sakano et al., arXiv:1205.3005)."}, "notes": ["The bands, and so the gap, were made self-consistent with spin–orbit coupling, with no atom moved.", "Coordinates of k are in the reciprocal axes of the conventional cell."], "caution": "The crystal's structure or ground state is in some doubt; see the notes after the results.", "values": {"r²SCAN_gap_without_the_coupling_eV": 0.51, "r²SCAN_gap_with_the_coupling_eV": 0.44, "valence_top_at": "near k = (0, 0.11, 1)", "conduction_bottom_at": "near k = (0.28, 0.5, 0.01)", "valence_spin_splitting_meV": 59, "conduction_spin_splitting_meV": 20}, "structure": {"cell": {"a": 3.801, "b": 5.611, "c": 14.906}, "sites": [["Zr", "2a", 0, 0, 0], ["Sn", "2a", 0, 0, 0.317], ["Se", "2b", 0, 0.5, 0.3698], ["Se", "2b", 0, 0.5, 0.946], ["Se", "4d", 0, 0.2901, 0.6108]], "relaxed_in": "r²SCAN+rVV10", "starting_structure": "a calculated one, made by putting other elements into a structure from the Materials Project or the Crystallography Open Database and relaxing it with the learned potential PET-OMat"}, "ground_state": {"method": "r²SCAN+rVV10", "program": "dft", "energy_above_hull_meV_per_atom": 58, "magnetic_order": "none"}, "notes_on_the_results": {"notes": ["Without the coupling, neither edge is a threefold level that lies clear of the other bands, so no split-off energy is given.", "Spins at the valence edge: the band's two branches lie 59 meV apart. The edge lies 0.124 Å⁻¹ from the zone-boundary point k = (0, 0, 1), where time reversal makes them meet, and 56 meV higher than the band there. The mean of the two branches is higher at the edge too, and without the coupling the edge already lies 0.11 Å⁻¹ from that point. So it has been moved by something besides the splitting, and no linear coefficient describes it. Close to that point the band's branches part by 2αk, with α of 0.38 eV Å along [0 1 0], 0.06 along [1 0 0], and next to nothing at right angles to both, which doesn't count as the edge's.", "Spins at the conduction edge: the band's two branches lie 20 meV apart. The edge is a valley away from the k-points at which time reversal makes them meet, so it has no linear coefficient. Of such points the band comes nearest to the edge at the zone-boundary point k = (0, 0.5, 0.5), 144 meV higher, near which its branches part by 2αk, with α of 0.26 eV Å along [0 0 1] and next to nothing across it.", "The remaining notes are on the crystal's structure and ground state.", "In r²SCAN+rVV10, a gap as narrow as this crystal's is often half the real one, or less."]}, "run_times": {"this_property": ["r²SCAN single point, 2 runs (6 atoms): 7 s (60 k-points) and 14 s (240 k-points) on 4 vCPUs (AMD EPYC).", "r²SCAN single point with band energies, 2 runs (6 atoms, 200 k-points): 16 s (bands at 59 k-points) and 26 s (bands at 143 k-points) on 4 vCPUs (AMD EPYC).", "r²SCAN+SOC single point with band energies (6 atoms, 96 k-points, with a search for the band edges over many further k-points): 26 s on 16 vCPUs (AMD EPYC).", "Together these used 11 vCPU-minutes."]}}